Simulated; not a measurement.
{"formula": "Fr2PtP2", "space_group": "Cmcm", "property": "refractive index and optical absorption", "method": {"name": "r²SCAN+rVV10 by independent particles, moved to HSE06's gap, without excitons, local fields, phonons or spin–orbit coupling", "program": "dft", "known_error": "In our tests on 54 crystals with direct gaps over 1.2 eV, it missed the refractive index measured below the gap by 3% on average, while Abbe numbers were about a quarter too high, and absorption near the edge was often only half the measured."}, "notes": ["If p, d or f levels of Pt form a band edge, spin–orbit coupling mixes them, which can brighten a weak or forbidden transition, though not one that parity forbids, and can shrink the spread between polarisations.", "The onsets share the error of HSE06's gap. In our tests on nine compounds of Pd, Pt or Ir without moments, none an oxide, fluoride or chloride, HSE06 missed the measured gap by 0.3 eV on average, either way.", "Coordinates of k are in the reciprocal axes of the conventional cell.", "The remaining notes are on the crystal's structure and ground state.", "Nearly all the compounds of Fr from which the hull is built are copies of like elements' compounds, so a missing competing phase is likelier than usual."], "caution": "Some of these results are doubtful; see the notes after them.", "values": {"refractive_index_at_long_wavelengths": 2.69, "electronic_permittivity": 7.24, "refractive_index_at_589_nm": 3.51, "refractive_index_at_589_nm_by_polarisation": {"along a": 2.91, "along b": 3.47, "along c": 4.05}, "birefringence_at_long_wavelengths": 0.422, "birefringence_at_589_nm": 1.133, "abbe_number": null, "onset_of_direct_absorption_at_1_per_μm_eV": 2.06, "onset_above_band_gap_eV": 0.53, "onset_of_direct_absorption_at_10_per_μm_eV": 2.27, "direct_absorption_at_589_nm_per_μm": 1.7, "efficiency_of_an_ideal_solar_cell_0.5_μm_thick_by_direct_absorption_percent": 17.9}, "structure": {"cell": {"a": 6.906, "b": 14.955, "c": 6.323}, "sites": [["Fr", "4c", 0, 0.2135, 0.25], ["Fr", "4c", 0, 0.5848, 0.25], ["Pt", "4a", 0, 0, 0], ["P", "8g", 0.158, 0.9037, 0.25]], "relaxed_in": "r²SCAN+rVV10", "starting_structure": "a guess, made by putting other elements into another crystal's structure, with its cell estimated from like compounds, by learned potentials and a fit to DFT's volumes"}, "ground_state": {"method": "r²SCAN+rVV10", "program": "dft", "energy_above_hull_meV_per_atom": 0, "magnetic_order": "none"}, "notes_on_the_results": {"notes": ["Every transition is moved up by 0.66 eV, which makes the least direct gap 1.81 eV, as in HSE06. The band gap in HSE06 is 1.53 eV, and without phonons nothing is absorbed between the two.", "The transition across r²SCAN+rVV10's least direct gap, at a point near k = (0.6, 0, 0), is weak: its Kane energy 2|p|²/m is 0.09 eV, as a mean over polarisations (0.00 along a, 0.00 along b and 0.28 along c). The first transition at that point whose mean Kane energy is 1 eV or more lies 1.19 eV higher.", "Some polarisation reaches 1 per μm at 1.83 eV, and at 2.10 eV all of them do, a spread of 0.27 eV. By axis, it is first reached at 2.00 eV along a, 2.10 eV along b and 1.83 eV along c. In between, the strongest absorption falls back to 1.5 per μm, at 2.04 eV.", "Up to 9 eV, the mean ε₂, smoothed by 0.1 eV, has peaks of 9.4 at 2.7 eV and 6.0 at 4.9 eV.", "Light of 589 nm lies above the direct gap, so the index there is the real part of a complex one, which we haven't tested and which can change fast with the wavelength. The mean index rises by 0.4495 from 656 to 486 nm, for an Abbe number of 5.6, which doesn't count, since the crystal absorbs at or near those wavelengths.", "Sunlight (AM1.5G) offers 28.1 mA/cm² above the band gap of 1.53 eV, of which a film 500 nm thick on a mirror, with no reflection at its front, absorbs 16.0 by direct transitions. With only the radiative loss of a perfect absorber with that gap, a film's efficiency would be 17.9%.", "Spin–orbit coupling, which is left out, narrows the least direct gap by 0.05 eV, and may move the onsets by as much.", "The remaining notes are on the crystal's structure and ground state.", "At its size, the gap in r²SCAN+rVV10 is typically 20 to 40% too narrow, by our tests, and can be under half the real one."]}, "run_times": {"this_property": ["HSE06 single point with band energies (10 atoms, 48 k-points, bands at 6 k-points): 22 s on 32 vCPUs (AMD EPYC).", "r²SCAN+rVV10 single point with independent-particle optics, 2 runs (10 atoms, 48 k-points): 85 s (1 k-point for the optics, 27 empty bands) and 9.0 min (67 empty bands, k·p interpolation between the k-points) on 4 vCPUs (Intel Xeon).", "Together these used 53 vCPU-minutes."]}}